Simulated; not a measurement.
{"series": "Scattering at Co(0001), with an ordered layer", "what_changes": "the layer", "about": "These values are gathered from the members' own records, and the series may have further members that aren't given here. A pair of members is compared in the methods that have both. The methods disagree on it if two put it in opposite orders, each by more than any stated margin, and it's otherwise too close to tell if one is within that margin. Signs are counted likewise. A percentage is null where the mean size is within the margin. Agreement between methods doesn't show that they're right.", "quantities": [{"quantity": "drift_lost", "methods_and_checks": [{"for": ["flat and bare"], "about": "Plane-wave PAW DFT in the DFT code gave the probabilities with which the face reflects each Bloch state at the Fermi level of a half-infinite crystal into each other one. Boltzmann's equation then gave what that costs a current along the face, with the crystal's own band velocities and one mean free path for all states. Nothing is fitted. Each face is flat, and was relaxed in r²SCAN in its smallest repeat. All methods share those structures. Faces and their endings were chosen by their geometry, and not by their energies. drift_lost is 0 for a face that keeps every electron's velocity along it, and 1 for a diffuse one, and it passes 1 where electrons are turned back. One minus it is the specularity that gives a thick film the same resistivity under Fuchs' boundary condition on this crystal's own Fermi surface. That isn't the one that the free-electron formula would fit, nor the share that keeps its wavevector. The added resistivity times the thickness is for one such face on a film that is much thicker than the mean free path, and doesn't depend on that path. Both are means over the current's directions in the face, unless one is named. A point defect's cross-section is the rise in drift_lost over the flat bare face's, times the area for each defect. The atoms are frozen. Left out are roughness on scales beyond the cell, any conduction by surface states or by a covering layer itself, collisions while an electron lingers at the face, and a thin film's own quantised bands. This method missed its lab check. The main method differed from 14 measured rises in resistivity of thin single-crystal films, of 6 elemental metals, by a factor of 1.8 on average (all too low), with a guessed roughness or cover and the other face diffuse. In the one magnet it was over fourfold too low. It differed from 12 measured effects of covering or roughening a face by a factor of 2.0 on average, and on differences between one metal's covers did hardly better than predicting none. Nearly all of those measurements are from one laboratory. No compound has a firm check. Earlier calculations of scattering at faces missed too. For adsorbates in eight small cells, a cutoff of 570 eV, a thicker slab and a denser self-consistent mesh each moved drift_lost by at most 1.5%, four times the summed k-points by at most 3% (but one bare face's by 7%), and a deeper and finer relaxation by at most 6%. Cells 1.5 times as wide moved it by at most 3% for four rough faces and by +13% for an oxidised one, and raised four lone adsorbates' cross-sections by 0 to 23%. A smearing of 0.2 eV can itself change a face's reflections. Quantum wave packets, in tight-binding models fitted to DFT, were run on wide unrelaxed films 4 to 10 nm thick, with a lifetime of 15 fs. Their rise over the bulk's resistivity was the following multiple of this model's for the same finite film: 1.07 to 1.4 for rough Cu(111) and Cu(100), 1.4 to 1.6 for rough Rh(111), 1.6 to 2.4 for rough Mo(100), 0.8 to 0.9 for flat Cu(111), 1.2 to 1.3 for flat Rh(111), and 1.6 to 1.9 for flat Mo(100). On flat Cu(100) they gave a rise of 2 to 4%, where this model gives under 0.5%."}, {"for": ["an ordered layer of H, with one on each of the face's smallest repeats", "an ordered layer of O, with one on each of the face's smallest repeats"], "about": "Plane-wave PAW DFT in the DFT code gave the probabilities with which the face reflects each Bloch state at the Fermi level of a half-infinite crystal into each other one. Boltzmann's equation then gave what that costs a current along the face, with the crystal's own band velocities and one mean free path for all states. Nothing is fitted. Structures were relaxed in r²SCAN (with rVV10 under a sheet), in cells about 1 nm wide, but for steps and ordered layers. A learned potential first relaxed any defects and roughness, and annealed or melted any cover that was laid at random, which may have ordered. All methods share those structures. Faces and their endings were chosen by their geometry, and not by their energies. drift_lost is 0 for a face that keeps every electron's velocity along it, and 1 for a diffuse one, and it passes 1 where electrons are turned back. One minus it is the specularity that gives a thick film the same resistivity under Fuchs' boundary condition on this crystal's own Fermi surface. That isn't the one that the free-electron formula would fit, nor the share that keeps its wavevector. The added resistivity times the thickness is for one such face on a film that is much thicker than the mean free path, and doesn't depend on that path. Both are means over the current's directions in the face, unless one is named. A point defect's cross-section is the rise in drift_lost over the flat bare face's, times the area for each defect. The atoms are frozen. Left out are roughness on scales beyond the cell, any conduction by surface states or by a covering layer itself, collisions while an electron lingers at the face, and a thin film's own quantised bands. This method missed its lab check. The main method differed from 14 measured rises in resistivity of thin single-crystal films, of 6 elemental metals, by a factor of 1.8 on average (all too low), with a guessed roughness or cover and the other face diffuse. In the one magnet it was over fourfold too low. It differed from 12 measured effects of covering or roughening a face by a factor of 2.0 on average, and on differences between one metal's covers did hardly better than predicting none. Nearly all of those measurements are from one laboratory. No compound has a firm check. Earlier calculations of scattering at faces missed too. For adsorbates in eight small cells, a cutoff of 570 eV, a thicker slab and a denser self-consistent mesh each moved drift_lost by at most 1.5%, four times the summed k-points by at most 3% (but one bare face's by 7%), and a deeper and finer relaxation by at most 6%. Cells 1.5 times as wide moved it by at most 3% for four rough faces and by +13% for an oxidised one, and raised four lone adsorbates' cross-sections by 0 to 23%. A smearing of 0.2 eV can itself change a face's reflections. Quantum wave packets, in tight-binding models fitted to DFT, were run on wide unrelaxed films 4 to 10 nm thick, with a lifetime of 15 fs. Their rise over the bulk's resistivity was the following multiple of this model's for the same finite film: 1.07 to 1.4 for rough Cu(111) and Cu(100), 1.4 to 1.6 for rough Rh(111), 1.6 to 2.4 for rough Mo(100), 0.8 to 0.9 for flat Cu(111), 1.2 to 1.3 for flat Rh(111), and 1.6 to 1.9 for flat Mo(100). On flat Cu(100) they gave a rise of 2 to 4%, where this model gives under 0.5%."}], "members": [{"member": "flat and bare"}, {"member": "an ordered layer of H, with one on each of the face's smallest repeats"}, {"member": "an ordered layer of O, with one on each of the face's smallest repeats"}]}]}